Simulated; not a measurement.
{"reaction": "TaCl5(thf) → TaCl5 + THF", "what": "Loss of thf from pentachloro(tetrahydrofuran)tantalum as a neutral molecule, in the gas", "ligands": {"thf": "tetrahydrofuran"}, "about": "Each species is calculated as one uncharged molecule in vacuum, in its lowest form found, whatever its form in a real solid, liquid or vapour. Molecules are chosen to fill series, and some have never been made.", "series": ["Loss of thf from MCl5(thf) as a neutral molecule, in the gas", "Loss of L from TaCl5L as a neutral molecule, in the gas"], "method": {"program": "The DFT code, in Gaussian basis sets, with all electrons and scalar relativity (X2C).", "structures": "Shapes, conformers and spins were searched with the learned potential OrbMol-v2. The lowest few of each spin were then relaxed in PBE0-D3(BJ), which also gave the harmonic vibrations. That used x2c-TZVPPall on C and H, and the energies' basis on other atoms.", "energies": "Single points on those structures, each with a search for lower electronic states, in x2c-TZVPPall (quadruple zeta from K on) with added diffuse functions, and with no counterpoise correction. Open shells are unrestricted, and so is a singlet where that lowers it. Each species has the spin that is lowest in ωB97M-V, which is the main method. ωB97M(2) is a double hybrid.", "CCSD(T)": "On restricted Hartree–Fock orbitals, in x2c-TZVPPall, plus MP2's change on going to x2c-QZVPPall with added diffuse functions. Hf to Hg instead have cc-pwCVTZ-PP and cc-pwCVQZ-PP, with core potentials. The valence is correlated, with any shells just under it, and the rest is frozen. It isn't extrapolated to a complete basis.", "thermal_terms": "An ideal gas at 1 bar, of rigid rotors with PBE0-D3(BJ)'s unscaled harmonic vibrations. The entropy of modes under about 100 cm⁻¹ is damped by Grimme's formula. Only one conformer counts, so entropies and free energies of floppy molecules are rough. All the methods share these terms, and the spin–orbit shift.", "charges_and_bond_orders": "Intrinsic charges and spin populations come from the DFT code's own form of intrinsic atomic orbitals, and bond orders are Wiberg–Mayer indices in similar orbitals.", "spin_orbit_coupling": "Its shift is that of self-consistent two-component PBE0, in a triple-zeta basis with spin–orbit core potentials on heavy atoms. A light degenerate radical has its first-order lowering instead, and a free F, Cl or Br atom has its hydride's shift plus that lowering (an atom's from the DFT code's built-in PBE atom)."}, "check_against_measurements": "This reaction counts as unchecked, as the check had too few cases like it. On 25 measured binding enthalpies of neutral ligands (mostly CO on transition metals, and amines and ethers on group 13), ωB97M-V is off by a mean of 13 kJ/mol (12%), and misses the marks that were set beforehand.", "check_of_the_search": "Of 139 random reactions that were searched again, with 2.5 times the effort and other random starts, 0 of 263 species and 2 of 32 saddles came out over 4 kJ/mol lower. The largest fall in a barrier was 41 kJ/mol (13%). The reaction enthalpies moved by a mean of 0.1 kJ/mol (0.04%). That leaves out 1 whose repeat hadn't ended.", "products_less_reactants": {"enthalpy_at_298_K_kJ_per_mol": {"ωB97M-V": 106.4, "PBE0-D3(BJ)": 95.6, "r²SCAN-D4": 96.7, "ωB97M(2)": 110.3, "CCSD(T)": 109.1}, "agreement": "The 5 values agree on its sign. They span 15 kJ/mol, or 14% of ωB97M-V's.", "its_parts_kJ_per_mol": {"ωB97M-V electronic energy": 114.7, "spin–orbit shift": -0.7, "PBE0-D3(BJ) zero-point energy": -7.3, "heating to 298 K": -0.3}, "PBE0-D3(BJ)_entropy_at_298_K_J_per_mol_K": 175, "ωB97M-V_Gibbs_energy_at_1_bar_kJ_per_mol": {"298 K": 54, "500 K": 18, "700 K": -16}, "D3(BJ)_dispersion's_part_of_PBE0's_value_kJ_per_mol": 25.7}, "the_broken_bond_in_PBE0-D3(BJ)": {"ligand": "thf", "distances_Å": {"Ta–O": 2.218}, "bond_order": 0.35, "relaxed_force_constant_N_per_m": 105, "ligand's_intrinsic_charge_e": 0.21, "ligand's_Bader_charge_e": 0.09, "electronic_energy_to_part_the_unrelaxed_fragments_kJ_per_mol": 155, "their_relaxation_afterwards_kJ_per_mol": {"the rest": -46, "the ligand": -5}}, "ceilings_on_the_rate": {"method": "A rough ceiling, as no path was searched: the equilibrium constant, times the rate at which the two products would rejoin if every collision of hard spheres 5 Å across did so, and at most kT/h. A barrier to rejoining, a change of spin or the need to line up makes the real rate lower, perhaps by powers of ten. It's the forward rate alone, in the high-pressure limit, so a small molecule at a reactor's pressure can be far slower, and a surface far faster. The rates aren't checked against measurements, and an error of 10 kJ/mol changes one 8-fold at 300 °C. The methods share their entropies, whose error can be tenfold too, and isn't in the spread.", "200 °C": {"log10_of_the_rate_per_s": {"ωB97M-V": 7.1, "PBE0-D3(BJ)": 8.3, "r²SCAN-D4": 8.2, "ωB97M(2)": 6.7, "CCSD(T)": 6.8}, "spread_across_methods_in_powers_of_ten": 1.6, "in_ωB97M-V": {"set_by": "the products' parting", "ΔH_kJ_per_mol": 104, "log10_of_the_prefactor_of_exp(−ΔH/RT)_per_s": 18.6}}, "300 °C": {"log10_of_the_rate_per_s": {"ωB97M-V": 9.1, "PBE0-D3(BJ)": 10.1, "r²SCAN-D4": 10.0, "ωB97M(2)": 8.8, "CCSD(T)": 8.9}, "spread_across_methods_in_powers_of_ten": 1.3, "in_ωB97M-V": {"set_by": "the products' parting", "ΔH_kJ_per_mol": 102, "log10_of_the_prefactor_of_exp(−ΔH/RT)_per_s": 18.4}}, "400 °C": {"log10_of_the_rate_per_s": {"ωB97M-V": 10.5, "PBE0-D3(BJ)": 11.3, "r²SCAN-D4": 11.3, "ωB97M(2)": 10.2, "CCSD(T)": 10.3}, "spread_across_methods_in_powers_of_ten": 1.1, "in_ωB97M-V": {"set_by": "the products' parting", "ΔH_kJ_per_mol": 100, "log10_of_the_prefactor_of_exp(−ΔH/RT)_per_s": 18.3}}}, "species": [{"species": "TaCl5(thf)", "name": "pentachloro(tetrahydrofuran)tantalum", "formula": "C4H8Cl5OTa", "spin": "singlet", "starts_relaxed": {"by the learned potential": 40, "by DFT, until clearly higher": 2}, "in_PBE0-D3(BJ)": {"bonds_to_the_centre": [{"ligand": "Cl", "count": 4, "distances_Å": {"Ta–Cl": 2.33}, "bond_order": 0.9, "relaxed_force_constant_N_per_m": 207, "ligand's_intrinsic_charge_e": -0.33}, {"ligand": "Cl", "count": 1, "distances_Å": {"Ta–Cl": 2.264}, "bond_order": 1.1, "relaxed_force_constant_N_per_m": 271, "ligand's_intrinsic_charge_e": -0.23}, {"ligand": "thf", "count": 1, "distances_Å": {"Ta–O": 2.218}, "bond_order": 0.35, "relaxed_force_constant_N_per_m": 105, "ligand's_intrinsic_charge_e": 0.21}], "angles_degrees": {"Cl–Ta–Cl": [89, 96, 168], "Cl–Ta–O": [84, 180]}, "centre's_charge_e": {"intrinsic": 1.34, "Bader": 2.71}, "dipole_moment_D": 6.2, "highest_filled_level_eV": -8.3, "orbital_gap_eV": 5.18, "zero_point_energy_kJ_per_mol": 331.8, "entropy_at_298_K_J_per_mol_K": 520, "strongest_harmonic_infrared_bands_[cm⁻¹,km/mol]": [[352, 323], [369, 35], [401, 79], [893, 172], [1051, 58]], "atoms_Å": "Ta 0.000 0.000 0.000; Cl -0.108 -1.726 -1.561; Cl -0.360 1.698 1.554; Cl 2.260 0.137 0.032; Cl -0.164 -1.575 1.714; Cl -0.304 1.547 -1.720; C -4.429 -0.074 -0.800; C -4.428 -0.459 0.673; C -3.076 0.035 1.129; O -2.214 -0.134 -0.032; C -3.016 -0.404 -1.216; H -5.159 -0.626 -1.391; H -4.624 0.993 -0.919; H -5.235 0.001 1.241; H -4.499 -1.542 0.787; H -3.079 1.097 1.377; H -2.634 -0.528 1.947; H -2.885 -1.458 -1.461; H -2.620 0.208 -2.023"}}, {"species": "TaCl5", "name": "tantalum pentachloride", "formula": "Cl5Ta", "spin": "singlet", "starts_relaxed": {"by the learned potential": 16, "by DFT, until clearly higher": 3}, "in_PBE0-D3(BJ)": {"bonds_to_the_centre": [{"ligand": "Cl", "count": 3, "distances_Å": {"Ta–Cl": 2.264}, "bond_order": 1.07, "relaxed_force_constant_N_per_m": 247, "ligand's_intrinsic_charge_e": -0.23}, {"ligand": "Cl", "count": 2, "distances_Å": {"Ta–Cl": 2.313}, "bond_order": 0.95, "relaxed_force_constant_N_per_m": 227, "ligand's_intrinsic_charge_e": -0.3}], "angles_degrees": {"Cl–Ta–Cl": [90, 120, 180]}, "centre's_charge_e": {"intrinsic": 1.3, "Bader": 2.6}, "dipole_moment_D": 0.01, "highest_filled_level_eV": -9.15, "orbital_gap_eV": 5.49, "zero_point_energy_kJ_per_mol": 17.2, "entropy_at_298_K_J_per_mol_K": 399, "strongest_harmonic_infrared_bands_[cm⁻¹,km/mol]": [[140, 9], [166, 10], [371, 182], [409, 194]], "atoms_Å": "Ta 0.000 0.000 0.000; Cl -1.525 -1.192 -1.175; Cl 1.696 -1.302 -0.883; Cl 0.947 1.844 -0.910; Cl -1.696 1.304 0.880; Cl 0.581 -0.656 2.087"}}, {"species": "THF", "name": "tetrahydrofuran", "formula": "C4H8O", "smiles": "C1CCOC1", "spin": "singlet"}], "run_times": ["search over shapes, conformers and spins, with the learned potential OrbMol-v2, 3 runs (6 to 19 atoms): 16 to 93 s each on 4 vCPUs (AMD EPYC, Intel Xeon).", "PBE0-D3(BJ) relaxations and vibrations, in the DFT code (19 atoms): 399 s on 16 vCPUs (AMD EPYC).", "single points in four functionals, with PBE0's charges and bond orders, in the DFT code (19 atoms): 148 s on 16 vCPUs (AMD EPYC).", "PBE0-D3(BJ) relaxations and vibrations, in the DFT code, 2 runs (6 to 13 atoms): 22 to 386 s each on 4 vCPUs (AMD EPYC).", "single points in four functionals, with PBE0's charges and bond orders, in the DFT code, 2 runs (6 to 13 atoms): 46 to 61 s each on 4 vCPUs (AMD EPYC).", "PBE0 single points without and with spin–orbit coupling, in the DFT code (19 atoms): 33 s on 8 vCPUs (AMD EPYC).", "CCSD(T) in a triple-zeta basis, and MP2 in a quadruple-zeta one, in the DFT code (19 atoms): 40 s on one H200.", "PBE0 single points without and with spin–orbit coupling, in the DFT code, 2 runs (6 to 13 atoms): 5 to 8 s each on 4 vCPUs (AMD EPYC).", "CCSD(T) in a triple-zeta basis, and MP2 in a quadruple-zeta one, in the DFT code, 2 runs (6 to 13 atoms): 18 to 49 s each on 16 vCPUs (AMD EPYC).", "PBE0-D3(BJ) single points of the two unrelaxed fragments, in the DFT code (6 atoms): 25 s on 8 vCPUs (AMD EPYC)."]}